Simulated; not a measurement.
{"formula": "Co3O4", "space_group": "Fd-3m", "property": "electric field gradients and quadrupole couplings", "method": {"name": "r²SCAN+U (U = 2.3 eV on Co)", "program": "dft", "known_error": "In our tests on 74 crystals, none a known magnet or with a U, 83 quadrupole couplings lay typically 10% from the measured ones, but small ones can be far off, and in four salts with nearly degenerate d orbitals Fe's Mössbauer splittings were mostly 1.6 to 3 times too large."}, "notes": ["The gradients are for atoms at rest. Vzz is the tensor's principal value of largest size. A coupling is the size of eQVzz/h, for the isotope's tabulated quadrupole moment Q (Stone, IAEA, INDC(NDS)-0833, 2021). A site's number counts its element's sites in the structure's order.", "The remaining notes are on the crystal's structure and ground state.", "In our tests on oxides, the gap in r²SCAN with a U missed measured ones by 0.5 eV on average, and was about as often too wide as too narrow.", "r²SCAN+U can choose the wrong magnetic order, or give one to a crystal that really has none."], "caution": "The crystal's structure or ground state is in some doubt; see the notes after the results.", "values": {"sites": {"Co1": {"Vzz_1e21_V_per_m2": -0.029, "asymmetry": 0.0, "Vzz_axis": "along ⟨111⟩ (towards a neighbouring O)", "isotope": "59Co", "quadrupole_coupling_size_MHz": 0.299, "highest_NQR_line_MHz": 0.064}, "Co2": {"Vzz_1e21_V_per_m2": 0.32, "asymmetry": 0.17, "isotope": "59Co", "quadrupole_coupling_size_MHz": 3.2, "highest_NQR_line_MHz": 0.685}, "O": {"Vzz_1e21_V_per_m2": -0.4, "asymmetry": 0.17, "isotope": "17O", "quadrupole_coupling_size_MHz": 0.25, "highest_NQR_line_MHz": 0.074}}}, "structure": {"origin_choice": 2, "cell": {"a": 8.085}, "sites": [["Co", "8a", 0.125, 0.125, 0.125], ["Co", "16d", 0.5, 0.5, 0.5], ["O", "32e", 0.2639, 0.2639, 0.2639]], "relaxed_in": "r²SCAN+U (U = 2.3 eV on Co)", "starting_structure": "a calculated one from the Materials Project"}, "ground_state": {"method": "r²SCAN+U", "program": "dft", "energy_above_hull_meV_per_atom": 0, "magnetic_order": "antiferromagnetic"}, "notes_on_the_results": {"notes": ["By Löwdin's projections, Co1's d orbitals hold 7.24 electrons, and dxy + dx²−y² − (dxz + dyz)/2 − dz² is 0.00, with z along the axis of Vzz; Co2's d orbitals hold 7.27 electrons, and dxy + dx²−y² − (dxz + dyz)/2 − dz² is −0.04, with z along the axis of Vzz. These counts move charge from anions to cations, so they compare only between sites with like neighbours, and to about 0.03 electron. A positive imbalance makes Vzz more positive, but uneven p orbitals, which aren't counted, often outweigh it.", "The structure's symmetry would allow no gradient at Co1, but the magnetic order, or a distortion too slight to be shown, breaks that symmetry.", "The gradients are those of the magnetic state, whose order, uneven filling of the orbitals or slight distortion can give a site a gradient or an asymmetry that the structure's symmetry forbids. Where it makes a site's atoms differ, the largest is given. Vzz runs from −0.24 to +0.32 at Co2 and from −0.40 to −0.23 at O. An NQR line leaves out the hyperfine field of that order, which would split it.", "The remaining notes are on the crystal's structure and ground state.", "The crystal's relaxation began in space group Imma with 14 atoms in the primitive cell, and ended within 0.03 Å of the higher symmetry of space group Fd-3m.", "The electrons with a U may settle in several states, and this is the lowest that a search found in this cell."]}, "run_times": {"this_property": ["r²SCAN+U single point with electric field gradients (28 atoms, 256 k-points, spin-polarised): 50 s on 16 vCPUs (AMD EPYC).", "r²SCAN+U single point (28 atoms, 256 k-points, spin-polarised): 66 s on 16 vCPUs (AMD EPYC).", "Together these used 31 vCPU-minutes."]}}